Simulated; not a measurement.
{"formula": "NiIrBi6", "space_group": "C2/m", "property": "Bader charges", "method": {"name": "r²SCAN+rVV10, with Bader's analysis of the density", "program": "our DFT code", "known_error": "In our tests on over 100 crystals, our DFT code's and VASP's mean charges of an element differed by 0.01 e in the median, and by about 0.3 e at most, in perchlorates, where our DFT code's match a calculation with all the electrons."}, "notes": ["Sites are numbered by element in the order of the structure's list, and are given only where an element's atoms differ by 0.05 e or more.", "A Bader charge is not an oxidation state: in a salt it's usually smaller, and in an alloy it also counts how the atoms share the space.", "Our own script averages the atoms' charges, and gives any maximum of the density on a bond between two like atoms of a non-metal or metalloid to those atoms.", "Electrons between the atoms, as in an electride, count as an atom's unless the density has a maximum there.", "The values leave out spin–orbit coupling."], "values": {"mean_charges_e": {"Ni": -0.23, "Ir": -0.82, "Bi": 0.18}, "charges_of_unlike_sites_e": {"Bi1": 0.27, "Bi2": 0.08, "Bi3": 0.18, "Bi4": 0.18}, "mean_basin_volumes_Å3": {"Ni": 15.0, "Ir": 23.7, "Bi": 30.4}}, "structure": {"cell": {"a": 13.588, "b": 9.626, "c": 9.61, "beta": 134.96}, "sites": [["Ni", "4e", 0.25, 0.25, 0], ["Ir", "4f", 0.25, 0.25, 0.5], ["Bi", "4i", 0.1538, 0, 0.3162], ["Bi", "4i", 0.1636, 0, 0.9944], ["Bi", "8j", 0.0041, 0.3336, 0.6632], ["Bi", "8j", 0.166, 0.3409, 0.1618]], "relaxed_in": "r²SCAN+rVV10", "starting_structure": "a calculated one from the Alexandria database"}, "ground_state": {"method": "r²SCAN+rVV10", "program": "our DFT code", "energy_above_hull_meV_per_atom": 24, "magnetic_order": "none"}, "run_times": {"this_property": ["Our DFT code, r²SCAN+rVV10 single point with Bader charges (16 atoms, 192 k-points): 30 s on 16 vCPUs (AMD EPYC)."]}}